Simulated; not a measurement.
{"material": "amorphous Si₄₆Al₃₃Ge₂₁ oxide", "family": "silicate glasses and oxynitrides", "design": {"base": "Si", "second": "Al", "second_percent": 33, "third": "Ge", "third_percent": 21, "fourth": null, "fourth_percent": 0, "nitrogen": 0}, "nominal_atomic_percent": {"Al": 11.64, "Ge": 7.41, "O": 64.73, "Si": 16.23}, "method": "One cell of this glass, which learned potentials quenched from the melt and DFT then relaxed. One cell's values scatter about the glass's. Springs kept the hot anions from pairing. So fast a quench leaves more disorder than a real glass has, and the composition may really crystallise or unmix. VASP then calculated the cells in r²SCAN+rVV10 at one k-point, without spin. A cell counts as relaxed if no force is over 0.15 eV/Å. A learned potential proposes how the ions follow a strain or a field, and directions in which it slides are pinned. That can leave one cell's modulus a fifth too high. The moduli are Voigt's averages, an upper bound. Neighbours are counted within 1.32 times the cation's usual distance to its three nearest anions, and their means are over the cations. The mean bond length averages each kind of bond's median. The formation energy is from the elements' crystals and molecules, whose runs had their own cutoff and k-meshes, with no correction. The electrons' responses are plain r²SCAN's. The spectrum is of independent electrons on a finer mesh, with the empty bands raised by HSE06's shift. Tauc's line is fitted where α is 30,000 to 100,000 per cm, and no gap is given where it ends well below the cells' lowest transitions. The index is at 633 nm, from ε∞ in a finite field, with that spectrum's dispersion.", "check_against_measurements": {"summary": "Against measurements on dense films and bulk glasses of oxides and oxynitrides, this method's mean error, and its root-mean-square error in a change, were: density 1% low and 5% (45 cases); Young's modulus 18% low and 21% (29 cases); index 1% high and 3% (34 cases); dielectric constant κ 3% low and 37% (76 cases); Tauc gap 13% low and 23% (31 cases, and 1 with no value). Over amorphous materials of all sorts, they were 1% high and 2% for 50 bond lengths, and 1% high and 13% for 53 coordination numbers. No formation energy or thermal conductivity was compared.", "properties": {"density": {"bar": "met", "least_change_taken_as_resolved": "12%"}, "Young's modulus": {"bar": "missed, with an error in a change of 21% (23% among films), against a bar of 11% and 64% for predicting no change", "least_change_taken_as_resolved": "26%"}, "refractive index": {"bar": "missed, with an error in a change of 4.1% among films, against a bar of 3.5% and 19% for predicting no change", "least_change_taken_as_resolved": "7%"}, "dielectric constant κ": {"bar": "missed, with an error in a change of 37% (45% among films), against a bar of 15% and 90% for predicting no change", "least_change_taken_as_resolved": "45%"}, "Tauc gap": {"bar": "missed, with an error in a change of 23%, against a bar of 9% and 39% for predicting no change", "least_change_taken_as_resolved": "26%"}, "mean bond length": {"bar": "missed, with an error in a change of 2.7% among films, against a bar of 2% and 22% for predicting no change", "least_change_taken_as_resolved": "4%"}, "mean coordination number": {"bar": "missed, with an error in a change of 13% (15% among films), against a bar of 10% and 69% for predicting no change", "least_change_taken_as_resolved": "17%"}}}, "atoms_in_the_cell": {"Al": 12, "Ge": 8, "O": 66, "Si": 16}, "density_g_per_cm3": 2.876, "youngs_modulus_gpa": 65.753, "mean_coordination": 4.111, "mean_bond_length_angstrom": 1.698, "formation_energy_ev_per_atom": -2.71, "static_dielectric_constant": 5.977, "refractive_index": 1.57, "tauc_gap_ev": 5.681, "bulk_modulus_gpa": 40.141, "shear_modulus_gpa": 26.794, "electronic_dielectric_constant": 2.432, "hse06_gap_between_levels_at_gamma_ev": 5.211, "failures": [], "structure_from_the_learned_potential": {"cubic_cell_side_angstrom": 11.238, "positions_angstrom": {"Al": [[6.663, 1.632, 5.801], [1.723, 9.225, 9.6], [6.694, 5.68, 2.116], [2.764, 7.638, 7.018], [10.225, 7.308, 9.306], [11.12, 9.613, 7.498], [4.69, 3.357, 1.584], [8.758, 10.042, 6.11], [0.383, 0.267, 5.151], [8.747, 4.417, 5.268], [7.033, 2.125, 9.687], [7.648, 2.587, 1.82]], "Ge": [[3.492, 4.61, 10.002], [9.018, 0.193, 3.233], [6.209, 3.718, 7.399], [1.529, 7.6, 4.07], [9.75, 7.434, 5.215], [3.794, 1.806, 9.033], [2.301, 10.411, 2.726], [1.004, 5.162, 8.45]], "O": [[2.219, 11.086, 1.127], [0.47, 1.704, 0.302], [7.356, 3.416, 5.91], [0.251, 8.588, 8.853], [8.8, 6.113, 5.673], [6.439, 3.862, 1.988], [5.831, 9.38, 4.565], [0.955, 3.648, 7.58], [5.665, 0.732, 4.736], [10.295, 3.906, 5.697], [1.738, 4.674, 10.008], [3.49, 4.089, 2.566], [2.582, 6.259, 3.726], [10.181, 8.717, 6.334], [4.831, 1.612, 1.478], [10.562, 5.461, 1.857], [5.025, 8.04, 0.311], [8.049, 10.143, 2.606], [5.626, 2.08, 7.181], [6.977, 3.693, 8.957], [8.099, 5.923, 1.127], [1.742, 8.749, 2.759], [9.523, 7.959, 1.965], [5.324, 5.077, 6.853], [9.845, 10.817, 7.521], [3.08, 6.36, 1.124], [4.061, 6.267, 9.899], [3.156, 0.676, 7.896], [2.702, 9.261, 8.028], [7.079, 7.687, 2.845], [2.55, 8.322, 10.738], [2.813, 1.625, 10.469], [6.34, 6.835, 5.189], [3.726, 10.462, 5.816], [3.904, 3.494, 8.626], [10.678, 5.878, 8.441], [2.143, 6.266, 7.778], [6.31, 9.094, 9.421], [10.278, 6.895, 10.957], [9.867, 10.937, 4.728], [8.798, 8.174, 8.933], [9.952, 2.245, 7.675], [0.521, 1.802, 5.798], [7.966, 1.575, 3.241], [11.055, 7.084, 4.136], [5.646, 10.581, 0.305], [1.217, 10.838, 9.966], [1.827, 8.187, 5.658], [3.971, 10.533, 3.205], [1.299, 0.105, 3.747], [9.371, 3.002, 1.285], [4.42, 7.58, 6.705], [7.427, 9.461, 7.074], [11.226, 3.005, 2.723], [1.123, 10.605, 6.606], [6.745, 7.022, 7.839], [7.108, 1.732, 0.275], [4.497, 3.903, 11.201], [5.359, 1.356, 9.895], [8.779, 4.304, 3.483], [8.111, 0.992, 9.02], [8.081, 0.71, 6.332], [10.231, 0.519, 2.022], [7.518, 8.779, 0.463], [5.123, 6.092, 2.65], [8.361, 8.639, 4.786]], "Si": [[6.806, 8.143, 4.418], [8.092, 8.676, 1.947], [3.553, 5.698, 2.544], [5.685, 6.652, 6.689], [11.073, 2.933, 6.672], [5.606, 0.928, 0.29], [6.096, 9.106, 11.003], [10.033, 4.113, 2.502], [2.745, 10.607, 7.061], [9.002, 0.969, 7.712], [1.665, 0.657, 11.085], [7.358, 8.454, 8.32], [4.797, 10.637, 4.588], [9.609, 6.557, 1.09], [3.653, 7.252, 11.14], [10.754, 1.961, 1.544]]}}, "structure_relaxed_by_dft": {"cubic_cell_side_angstrom": 11.165, "positions_angstrom": {"Al": [[6.571, 1.614, 5.87], [1.689, 9.179, 9.534], [6.631, 5.702, 2.101], [2.721, 7.606, 6.963], [10.146, 7.223, 9.223], [11.059, 9.53, 7.431], [4.651, 3.346, 1.645], [8.685, 9.967, 6.104], [0.387, 0.273, 5.061], [8.609, 4.326, 5.269], [7.084, 2.175, 9.738], [7.64, 2.66, 1.921]], "Ge": [[3.501, 4.59, 9.983], [8.975, 0.179, 3.193], [6.01, 3.724, 7.479], [1.472, 7.578, 4.04], [9.643, 7.354, 5.195], [3.956, 1.795, 8.831], [2.292, 10.369, 2.619], [1.027, 5.107, 8.382]], "O": [[2.266, 11.028, 1.01], [0.533, 1.738, 0.261], [7.216, 3.356, 5.961], [0.227, 8.513, 8.8], [8.671, 6.036, 5.62], [6.378, 3.88, 2.063], [5.789, 9.333, 4.462], [1.036, 3.622, 7.464], [5.588, 0.749, 4.766], [10.192, 3.887, 5.676], [1.745, 4.591, 9.944], [3.432, 4.071, 2.605], [2.551, 6.248, 3.758], [10.074, 8.627, 6.322], [4.766, 1.609, 1.51], [10.531, 5.41, 1.907], [4.965, 8.02, 0.387], [8.001, 10.057, 2.57], [5.497, 2.019, 7.277], [6.953, 3.708, 8.939], [8.068, 5.84, 1.125], [1.718, 8.704, 2.709], [9.507, 7.897, 1.909], [5.198, 5.034, 6.725], [9.769, 10.708, 7.514], [2.985, 6.319, 1.134], [4.06, 6.252, 9.874], [3.157, 0.69, 7.759], [2.656, 9.212, 7.958], [7.063, 7.595, 2.789], [2.516, 8.3, 10.683], [2.879, 1.642, 10.25], [6.264, 6.778, 5.105], [3.648, 10.337, 5.699], [4.037, 3.549, 8.577], [10.616, 5.811, 8.327], [2.176, 6.229, 7.768], [6.196, 9.0, 9.356], [10.256, 6.758, 10.861], [9.803, 10.865, 4.71], [8.686, 8.051, 8.895], [9.977, 2.2, 7.629], [0.549, 1.818, 5.667], [7.92, 1.549, 3.26], [10.938, 7.032, 4.093], [5.651, 10.533, 0.33], [1.202, 10.813, 9.812], [1.716, 8.146, 5.65], [3.96, 10.496, 3.107], [1.274, 0.123, 3.635], [9.355, 2.984, 1.279], [4.363, 7.578, 6.592], [7.335, 9.365, 7.026], [0.04, 2.93, 2.73], [1.086, 10.558, 6.529], [6.639, 6.923, 7.772], [7.089, 1.783, 0.379], [4.509, 3.91, 0.024], [5.42, 1.372, 9.864], [8.71, 4.164, 3.471], [8.155, 1.041, 9.065], [8.003, 0.7, 6.372], [10.174, 0.487, 1.951], [7.484, 8.693, 0.417], [5.051, 6.109, 2.617], [8.292, 8.58, 4.742]], "Si": [[6.748, 8.087, 4.349], [8.073, 8.603, 1.893], [3.49, 5.678, 2.556], [5.594, 6.602, 6.592], [11.045, 2.915, 6.591], [5.594, 0.953, 0.342], [6.041, 9.052, 10.948], [10.017, 4.047, 2.533], [2.708, 10.543, 6.966], [8.982, 0.962, 7.714], [1.721, 0.711, 10.902], [7.254, 8.352, 8.27], [4.747, 10.577, 4.513], [9.582, 6.466, 1.078], [3.607, 7.228, 11.111], [10.73, 1.93, 1.506]]}}, "run_times": ["melt and quench on the learned potential PET-MAD-S 1.6 (with VASP's single points, to correct its pressure), 6 runs (97 to 102 atoms): 6,846 to 8,153 s each on 4 vCPUs (AMD EPYC).", "r²SCAN+rVV10 relaxation in VASP, 6 runs (97 to 102 atoms): 426 to 1,201 s each on 16 vCPUs (AMD EPYC, Intel Xeon).", "r²SCAN response to a field in VASP, 4 runs (99 to 102 atoms): 1,570 to 2,374 s each on 16 vCPUs (AMD EPYC).", "r²SCAN+rVV10 force constants in VASP, 4 runs (99 to 102 atoms): 1,081 to 1,511 s each on 16 vCPUs (AMD EPYC, Intel Xeon).", "r²SCAN+rVV10 elastic constants in VASP, 6 runs (97 to 102 atoms): 1,510 to 2,829 s each on 16 vCPUs (AMD EPYC, Intel Xeon).", "HSE06 levels in VASP, 4 runs (99 to 102 atoms): 152 to 288 s each on 16 vCPUs (AMD EPYC).", "r²SCAN optical spectrum in VASP, 4 runs (99 to 102 atoms): 500 to 932 s each on 16 vCPUs (AMD EPYC).", "r²SCAN response to a field in VASP (again, by damped steps, as the Born charges had missed their sum rule) (102 atoms): 2,623 s on 16 vCPUs (AMD EPYC)."]}